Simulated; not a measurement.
{"formula": "La4Ti5Si4O22", "space_group": "C2/m", "property": "Bader charges", "method": {"name": "r²SCAN+U (U = 1.4 eV on Ti), with Bader's analysis of the density", "program": "our DFT code", "known_error": "In our tests on over 100 crystals, our DFT code's and VASP's mean charges of an element differed by 0.01 e in the median, and by about 0.3 e at most, in perchlorates, where our DFT code's match a calculation with all the electrons."}, "notes": ["Sites are numbered by element in the order of the structure's list, and are given only where an element's atoms differ by 0.05 e or more.", "A Bader charge is not an oxidation state: in a salt it's usually smaller, and in an alloy it also counts how the atoms share the space.", "Our own script averages the atoms' charges, and gives any maximum of the density on a bond between two like atoms of a non-metal or metalloid to those atoms.", "The remaining notes are on the crystal's structure and ground state.", "r²SCAN+U can choose the wrong magnetic order, or give one to a crystal that really has none.", "A U can give moments to a compound with one d electron that really has none, as it does the metal SrVO₃, and VO₂, whose ions really pair."], "caution": "The crystal's structure or ground state is in some doubt; see the notes after the results.", "structure": {"cell": {"a": 13.616, "b": 5.727, "c": 11.164, "beta": 100.71}, "sites": [["La", "4i", 0.1432, 0, 0.2585], ["La", "4i", 0.4298, 0, 0.2544], ["Ti", "2a", 0, 0, 0], ["Ti", "2b", 0, 0.5, 0], ["Ti", "2c", 0, 0, 0.5], ["Ti", "4e", 0.25, 0.25, 0], ["Si", "4i", 0.2038, 0, 0.7294], ["Si", "4i", 0.3608, 0, 0.544], ["O", "4i", 0.0901, 0, 0.6584], ["O", "4i", 0.1498, 0, 0.0214], ["O", "4i", 0.2806, 0, 0.6356], ["O", "4i", 0.3116, 0, 0.4031], ["O", "4i", 0.3592, 0, 0.0262], ["O", "8j", 0.0218, 0.2563, 0.1311], ["O", "8j", 0.0709, 0.2683, 0.4131], ["O", "8j", 0.2245, 0.2347, 0.8117]], "relaxed_in": "r²SCAN+U (U = 1.4 eV on Ti)", "starting_structure": "a calculated one from the Materials Project"}, "values": {"mean_charges_e": {"La": 2.23, "Ti": 2.14, "Si": 3.33, "O": -1.5}, "charges_of_unlike_sites_e": {"Ti1": 2.12, "Ti2": 2.28, "Ti3": 2.14, "Ti4": 2.08, "O1": -1.55, "O2": -1.34, "O3": -1.71, "O4": -1.59, "O5": -1.33, "O6": -1.33, "O7": -1.58, "O8": -1.56}, "mean_basin_volumes_Å3": {"La": 17.9, "Ti": 7.8, "Si": 2.7, "O": 13.9}}, "ground_state": {"method": "r²SCAN+U", "program": "our DFT code", "energy_above_hull_meV_per_atom": 0, "magnetic_order": "ferrimagnetic", "kind_of_order_is_decided_in_this_method": false}, "notes_on_the_results": {"notes": ["The remaining notes are on the crystal's structure and ground state.", "The magnetic order is undecided, since the lowest states are too close to rank with confidence."]}, "run_times": {"this_property": ["Our DFT code, r²SCAN+U single point with Bader charges (35 atoms, 120 k-points, spin-polarised): 93 s on 16 vCPUs (AMD EPYC)."]}}